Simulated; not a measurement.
{"formula": "NbRhSn", "space_group": "F-43m", "property": "Pockels effect", "method": {"name": "r²SCAN perturbation theory for χ⁽²⁾, the Raman tensors, the Born charges and the vibrations at Γ, in a clamped cell at 0 K and at low optical frequency", "program": "The DFT code, with our own scripts for combining those by Veithen, Gonze and Ghosez's formula", "known_error": "In our tests on three crystals whose gaps in r²SCAN are under 1.5 eV, CdSe's r was 0.9 times the measured one, GaAs's 1.4 times, and CuCl's had the wrong sign."}, "notes": ["r is in Voigt's notation, with x, y and z along a, b and c. Symmetry gives the entries that aren't listed, and all change sign in the inverted crystal.", "Each largest value is over all polarisations of the light and directions of the field. The field's sense, which isn't given, is the one that makes r positive, and its parts' signs follow that.", "A field E changes the refractive index n by −n³rE/2.", "A direction in square brackets is a lattice vector's.", "The values leave out spin–orbit coupling.", "The remaining notes are on the crystal's structure and ground state.", "In an intermetallic compound, boride, carbide or silicide of a transition metal, the gap in r²SCAN can be too wide as well as too narrow."], "caution": "The crystal's structure or ground state is in some doubt; see the notes after the results.", "values": {"largest_r_pm_per_V": 2.81, "largest_n3r_pm_per_V": 283, "largest_n3r_over_the_permittivity_along_the_field_pm_per_V": 9.0, "of_the_largest_r": {"light_polarised": "along [111]", "field": "along [111]", "electrons_part_pm_per_V": 1.71, "ions_part_pm_per_V": 1.09, "clamped_permittivity_along_the_field": 31.5, "vibrations_that_give_most": [{"frequency_cm-1": 221, "part_pm_per_V": 0.65, "kinetic_energy": "67% on Rh, 19% on Nb and 14% on Sn"}, {"frequency_cm-1": 187, "part_pm_per_V": 0.44, "kinetic_energy": "52% on Nb and 48% on Sn"}]}, "r_pm_per_V": {"r41": -2.43}, "electrons_parts_pm_per_V": {"r41": -1.48}, "ions_parts_pm_per_V": {"r41": -0.95}, "refractive_index": 4.656}, "structure": {"cell": {"a": 6.165}, "sites": [["Nb", "4a", 0, 0, 0], ["Rh", "4c", 0.25, 0.25, 0.25], ["Sn", "4b", 0.5, 0.5, 0.5]], "relaxed_in": "r²SCAN", "starting_structure": "a calculated one from the Open Quantum Materials Database"}, "ground_state": {"method": "r²SCAN", "program": "dft", "energy_above_hull_meV_per_atom": 0, "magnetic_order": "none"}, "notes_on_the_results": {"notes": ["The electrons' response keeps r²SCAN's own gap, which is about 0.9 eV on its k-mesh, though a mesh can miss the band edges. The cell is clamped, as above its acoustic resonances, so the part that a piezoelectric strain adds is left out.", "The product n³r is largest for about the same light and field as r.", "The ratio of n³r to the clamped permittivity along the field is largest for about the same light and field as r.", "The remaining notes are on the crystal's structure and ground state.", "Learned potentials relaxed some other structures of this formula and put them higher, and DFT didn't calculate them, so one may still be lower."]}, "run_times": {"this_property": ["r²SCAN DFPT Raman tensors and χ⁽²⁾ with their ground state (3 atoms, 6×6×6 k-mesh, 10×10×10 k-mesh for the density and further k-points of its own for the field's response): 25 s on 16 vCPUs (AMD EPYC).", "r²SCAN DFPT Γ-point phonons, permittivity and Born charges with their ground state (3 atoms, 7×7×7 k-mesh, further k-points of its own for the field's response): 27 s on 4 vCPUs (Intel Xeon).", "Together these used 8.5 vCPU-minutes."]}}